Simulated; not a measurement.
{"series": "CH3N(CH3)CH2CHN(CH2)CH3*, on the clean faces of conductors", "what_changes": "the face", "about": "These values are gathered from the members' own records, and the series may have further members that aren't given here. A pair of members is compared in the methods that have both. The methods disagree on it if two put it in opposite orders, each by more than any stated margin, and it's otherwise too close to tell if one is within that margin. Signs are counted likewise. A percentage is null where the mean size is within the margin. Agreement between methods doesn't show that they're right.", "quantities": [{"quantity": "the energy of 6 CH4(g) + 2 NH3(g) → CH3N(CH3)CH2CHN(CH2)CH3* + 8 H2(g), in eV", "methods_and_checks": ["Plane-wave PAW DFT. rev-vdW-DF2 made the structures and vibrations, from starts that learned potentials proposed, and r²SCAN+rVV10, optB88-vdW and RPBE are single points on those structures. optB88-vdW is close kin to rev-vdW-DF2, so their agreement shows little, and RPBE has no dispersion, so it binds large fragments too weakly. A star marks what is adsorbed. Each fragment is alone in its cell on a clean face, where a film that grows is crowded and rough. Energies are electronic, with no zero-point energy unless they say so. Against 9 binding energies of H, O and small molecules on Ru, Rh and Ir, derived from measurements, the mean absolute error was 0.33 eV (29% of the mean size) in rev-vdW-DF2, 0.49 (43%) in r²SCAN+rVV10, 0.33 (29%) in optB88-vdW and 0.29 (25%) in RPBE. In rev-vdW-DF2, all of them were too strong. RPBE's error is mostly that of NH₃ and two alkanes, which it binds too weakly or not at all. In rev-vdW-DF2, 7 differences between them of over 0.2 eV (0.61 on average) were 25% off, and 100% had the right sign. So rev-vdW-DF2 missed our pass mark (0.2 eV and 25%, with differences under 50% off and 85% right in sign). Trends between faces are barely tested. No measured case had a halogen, a precursor or a large ligand, or was on Mo or a compound."], "members": [{"member": "CoAl(110)", "rev-vdW-DF2": 4.78, "r²SCAN+rVV10": 5.47, "optB88-vdW": 4.7, "RPBE": 7.97}, {"member": "NiSi₂(111)", "rev-vdW-DF2": 5.24, "r²SCAN+rVV10": 5.88, "optB88-vdW": 5.08, "RPBE": 8.0}], "agreement": {"margin": 0.05, "all methods but RPBE": {"on_each_member's_sign": {"agree": 2, "disagree": 0}, "on_each_pair's_order": {"agree": 1, "disagree": 0}}, "all methods": {"on_each_member's_sign": {"agree": 2, "disagree": 0}, "on_each_pair's_order": {"agree": 0, "disagree": 0, "too_close_to_tell": 1}}, "r²SCAN+rVV10 against rev-vdW-DF2": {"on_each_member's_sign": {"agree": 2, "disagree": 0}, "on_each_pair's_order": {"agree": 1, "disagree": 0}, "mean_difference": 0.665, "mean_absolute_difference_as_percent_of_the_mean_size": 13.3, "mean_absolute_difference_in_changes_between_members_as_percent_of_their_mean_size": 10.9}, "optB88-vdW against rev-vdW-DF2": {"on_each_member's_sign": {"agree": 2, "disagree": 0}, "on_each_pair's_order": {"agree": 1, "disagree": 0}, "mean_difference": -0.12, "mean_absolute_difference_as_percent_of_the_mean_size": 2.4, "mean_absolute_difference_in_changes_between_members_as_percent_of_their_mean_size": 17.4}, "RPBE against rev-vdW-DF2": {"on_each_member's_sign": {"agree": 2, "disagree": 0}, "on_each_pair's_order": {"agree": 0, "disagree": 0, "too_close_to_tell": 1}, "mean_difference": 2.97, "mean_absolute_difference_as_percent_of_the_mean_size": 59.4, "mean_absolute_difference_in_changes_between_members_as_percent_of_their_mean_size": 93.5}}}]}